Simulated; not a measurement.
{"formula": "HfSnS3", "space_group": "Pnma", "property": "point defect", "of": {"defect": "interstitial H"}, "method": {"name": "HSE06 supercell at one k-point, with the atoms held where r²SCAN+rVV10 left them after a search in PBEsol, and corrected for its size", "program": "VASP 6.6.1, with our DFT code for the band gap and the permittivities, and pydefect 0.10.1 for the correction", "known_error": "Hydrogen's levels were 0.09 eV from measured ones on average in eight semiconductors."}, "notes": ["Charges from +1 to −1 were calculated, in a supercell of 60 atoms whose images lie 9.9 Å apart. There, at one mean-value k-point, away from Γ, VASP relaxed twelve defect structures with PBEsol, and then, with r²SCAN+rVV10, the best at each charge that the defect held. A relaxation stops, often at its first step in the second functional, once it is predicted to gain under 4 meV more in the first or 8 meV in the second, and that gain is counted. One that runs out of steps may have up to 50 meV left. The size correction (after Kumagai and Oba) uses a static permittivity of 15 to 28 by axis.", "VASP then ran HSE06 on three of the defect's structures and on the perfect cell, with the atoms held. Those are the states that were stable in r²SCAN or might become so, and the hybrid hasn't tested any other charge. The valence-band top is the perfect cell's highest level, moved by r²SCAN's step from its k-point to the true top, and the gap of 1.7 eV is HSE06's by our DFT code. These values leave out spin–orbit coupling, which hardly changes the ground state's gap.", "Only its likeliest places were calculated, so a lower one may have been missed. Only the nearest neighbours are listed, so longer bonds may be left out.", "The remaining notes are on the crystal's structure and ground state.", "The gap in r²SCAN+rVV10 is typically 20 to 30% too narrow, by our tests."], "structure": {"cell": {"a": 9.232, "b": 3.694, "c": 13.888}, "sites": [["Hf", "4c", 0.1604, 0.25, 0.0498], ["Sn", "4c", 0.0439, 0.25, 0.6712], ["S", "4c", 0.0142, 0.25, 0.8933], ["S", "4c", 0.1723, 0.25, 0.4942], ["S", "4c", 0.2691, 0.25, 0.2158]], "relaxed_in": "r²SCAN+rVV10", "starting_structure": "a measured one from the Crystallography Open Database"}, "values": {"host_band_gap_eV": 1.67, "stable_charges": [1, -1], "transition_levels": [{"charges": "+1/-1", "above_valence_band_eV": 1.34, "below_conduction_band_eV": 0.33}]}, "ground_state": {"method": "r²SCAN+rVV10", "program": "our DFT code", "energy_above_hull_meV_per_atom": 0, "magnetic_order": "none"}, "notes_on_the_results": {"notes": ["As the Fermi level rises through the gap, the defect's charge goes from +1 to −1. (+1/−1) lies 1.34 eV above the valence-band top and 0.33 eV below the conduction-band bottom. It takes more than one electron at once (negative U), and there the charge 0 lies 0.31 eV higher by a hydrogen-like estimate.", "Counting from the valence-band top, the study from r²SCAN+rVV10's energies, in the same gap, has (+1/−1) at 1.27 eV.", "At a charge of +1, it has 1 S at 1.34 Å. At a charge of −1, it has 3 Hf at 2.02 to 2.05 Å and 4 S at 2.33 to 2.46 Å."]}, "run_times": {"this_property": ["Our DFT code, r²SCAN single point, 2 runs (20 atoms): 7 s (20 k-points) and 30 s (84 k-points) on 4 vCPUs (AMD EPYC).", "Our DFT code, r²SCAN single point with band energies, 2 runs (20 atoms, 20 k-points): 11 s (bands at 20 k-points) and 14 s (bands at 92 k-points) on 16 vCPUs (AMD EPYC).", "Our DFT code, HSE06 single point with band energies (20 atoms, 32 k-points, bands at 4 k-points): 3.8 min on 32 vCPUs (AMD EPYC).", "Our DFT code, r²SCAN single point with band energies (20 atoms, 48 k-points, bands at 4 k-points): 32 s on 4 vCPUs (AMD EPYC).", "Our DFT code, r²SCAN DFPT Γ-point phonons, permittivity and Born charges with their ground state (20 atoms, 60 k-points, further k-points of its own for the field's response): 3.5 min on 16 vCPUs (AMD EPYC).", "pydefect, finite-size charge corrections, 17 runs: 2 to 3 s each on 4 vCPUs, summing to 36 s.", "Its runs, timed or not, include those on the perfect crystal, and the semilocal search for the defect's structures."]}}